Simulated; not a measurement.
{"material": "amorphous SiO₂/largely crystalline HfO₂ with an oxide layer of 75% W and 25% Pb", "family": "dipole layers between amorphous silica and largely crystalline hafnia", "design": {"dopant": "Pb", "codopant": "W", "share": 75}, "added_cations_1e14_per_cm2": {"Pb": 1.81, "W": 5.44}, "method": "Learned potentials made this structure. NEP89 quenched the two films, and PET-MAD relaxed them, and then, with every mass set to 25 u, melted the middle of the stack at 5000 K, held it at 3200 K for 4.5 ps, cooled it to 1400 K in 9 ps and then to 100 K, and relaxed it. r²SCAN at 500 eV (PAW, Γ point, dipole correction) then relaxed it for up to 12 steps, towards 0.12 eV/Å. Atoms tagged 0 stayed where the potentials put them, and those tagged 2 moved as one body. The undoped stacks' and crystalline oxides' values were calculated beforehand in the DFT code, with the same PAW files. A threshold shift is the vacuum step of a blank, which is the same stack with a layer of HfO₂, less this stack's.", "check_against_measurements": "This method missed its check: for six elements, differences between mean shifts were 0.32 V off, where 0.25 was allowed and predicting no change gives 0.44. That supports a large change's direction, and not its size. The other quantities are unchecked. No measured shift was compared for Pb. No measured shift was compared for W.", "limits": "There is no silicon channel, gate metal or fixed charge, and the layer was put at the interface by hand. The potentials have no explicit long-range electrostatics. PET-MAD's energies favour large dipoles more than r²SCAN's do, so it probably exaggerates differences between layers. The slab's free faces can set its gap. The melt's height is fixed by an assumed volume for each oxide, which the added thickness mostly repeats.", "note": "This is one small glass. Its step scatters from glass to glass by 0.6 to 1.2 V, depending on the layer, so only the mean of many is a prediction. A state's shares are as the DFT code divides it among the atoms, and another division would give other shares.", "zero_of_the_shifts": "The blank only adds HfO₂ to HfO₂, which should shift nothing, yet its vacuum step lies 0.26 ± 0.05 V from that of the stack with no layer, for an unknown cause. So the zero of these shifts is unsure by about that much, and those from the blank were mostly more negative than the measured ones.", "threshold_shift_of_all_cells_V": {"mean": -0.523, "standard_error": 0.065, "cells": 128, "mean_from_the_stack_with_no_layer": -0.258}, "r2SCAN": {"vacuum_step_hafnia_less_silica_eV": -0.773, "slab_gap_eV": 2.548, "highest_filled_state_shares": {"O": 0.96, "Si": 0.0, "Hf": 0.04, "W": 0.0, "Pb": 0.0}, "lowest_empty_state_shares": {"O": 0.39, "Si": 0.0, "Hf": 0.04, "W": 0.56, "Pb": 0.01}, "threshold_shift_V": -0.397, "largest_force_left_eV_per_angstrom": 0.078, "dopants": {"Pb": {"effective_coordination_number": 4.59, "oxygen_bond_angstrom": 2.425, "share_of_its_oxygens_on_Si": 0.0, "share_of_its_oxygens_on_Hf": 0.7}, "W": {"effective_coordination_number": 4.66, "oxygen_bond_angstrom": 1.847, "share_of_its_oxygens_on_Si": 0.11, "share_of_its_oxygens_on_Hf": 0.52}}, "Si_O_Si_bridges": 46, "oxygens_on_one_Si": 4, "O_O_bonds": 0}, "structure_from_the_learned_potentials": {"cell_angstrom": [10.5, 10.5, 30.0], "elements": "O O O O O Si Si O O O O O O O Si O O Si O O O Si Si Si Si O O Si O O O Si O Si O O O O O O O Si O O O Si O Si O O Si Si O O Si O Si O O Si Si O O O Si O Si O O Si O Si Hf Hf Hf Hf Hf O O O O Hf O O Hf O Hf Hf Hf O O O O Hf O Hf O O O O O O O O O O O O O O O Hf Hf O Hf O Hf O O O Hf O Hf O O O O Hf O Hf O Hf Hf Hf O O O O O O O O O Hf O O O W W O O O O W O Pb O O O O Pb O O O W W O O O W O O", "tags": "1110111100111110000111101000101100000110110110000100000100101100011000012121212121222121221112221112222122112112122122121111221111112122122122111111111111111111111111111111", "positions_angstrom": [[2.736, 7.793, 12.787], [2.524, 7.616, 10.24], [2.027, 4.363, 9.779], [6.349, 4.383, 5.534], [7.022, 8.945, 9.113], [3.147, 6.81, 11.546], [1.837, 3.965, 11.336], [4.768, 6.611, 11.303], [3.03, 7.819, 5.886], [0.044, 4.913, 8.264], [10.388, 0.158, 9.893], [9.58, 2.961, 14.161], [10.177, 1.243, 12.288], [6.915, 4.925, 10.975], [1.714, 8.977, 13.316], [4.617, 9.996, 6.054], [5.6, 1.878, 5.54], [1.66, 4.864, 8.32], [2.139, 3.711, 7.288], [2.566, 5.309, 11.956], [7.324, 7.474, 11.22], [7.583, 3.504, 10.586], [2.49, 8.922, 9.237], [7.954, 4.515, 5.798], [6.256, 6.364, 10.662], [3.749, 8.804, 8.235], [10.024, 2.492, 7.22], [2.183, 3.877, 5.667], [6.387, 2.675, 9.88], [4.959, 3.397, 7.613], [0.52, 9.287, 12.225], [9.72, 2.768, 12.546], [3.728, 3.622, 5.237], [8.817, 10.15, 5.934], [9.662, 0.844, 5.202], [1.021, 2.878, 5.072], [1.15, 9.013, 8.232], [8.209, 2.945, 11.969], [6.25, 6.479, 9.038], [2.187, 6.271, 7.725], [0.32, 3.818, 11.93], [3.229, 1.222, 10.649], [5.723, 0.973, 8.012], [9.448, 8.334, 9.576], [2.58, 10.325, 10.108], [6.803, 7.678, 8.085], [1.872, 5.429, 5.259], [10.202, 9.527, 8.716], [5.679, 7.827, 6.916], [4.377, 0.737, 11.704], [5.149, 3.364, 5.985], [10.038, 2.383, 5.592], [9.385, 9.998, 7.435], [8.171, 4.303, 7.413], [5.798, 0.552, 6.43], [3.858, 2.031, 9.432], [9.48, 3.697, 8.161], [8.848, 3.365, 5.052], [2.592, 10.345, 13.466], [4.233, 8.568, 6.721], [8.047, 8.659, 10.378], [8.906, 3.367, 9.626], [7.244, 10.468, 6.051], [8.555, 5.945, 5.281], [9.135, 7.288, 6.001], [2.38, 2.397, 11.454], [5.281, 2.314, 8.764], [8.223, 7.359, 7.36], [0.26, 7.228, 6.178], [1.817, 6.752, 6.214], [8.934, 8.699, 5.199], [10.039, 10.365, 11.477], [1.018, 1.263, 24.512], [6.987, 4.89, 18.56], [3.613, 3.013, 23.427], [2.103, 4.817, 20.836], [8.861, 6.513, 23.404], [3.362, 2.906, 21.273], [2.496, 4.762, 23.132], [8.422, 1.288, 18.89], [7.742, 4.764, 23.119], [10.003, 3.04, 19.703], [4.984, 3.017, 24.901], [7.426, 10.008, 24.937], [6.278, 1.262, 24.523], [8.005, 6.745, 18.164], [3.614, 6.515, 23.424], [1.884, 1.185, 20.97], [8.859, 10.013, 23.403], [2.17, 3.011, 24.948], [0.385, 1.2, 19.455], [0.236, 8.388, 18.825], [3.141, 6.496, 21.423], [6.278, 4.763, 24.521], [10.228, 3.013, 24.879], [1.022, 4.761, 24.514], [0.932, 3.076, 21.084], [1.159, 8.572, 14.79], [8.841, 4.683, 19.343], [5.023, 1.269, 22.942], [5.024, 8.263, 22.94], [7.427, 6.513, 24.935], [2.169, 6.514, 24.941], [0.499, 6.418, 17.147], [7.742, 8.262, 23.116], [10.27, 1.266, 22.922], [6.36, 3.435, 19.848], [8.701, 2.779, 21.215], [10.271, 8.267, 22.924], [3.147, 8.209, 19.484], [5.56, 1.039, 19.929], [6.28, 8.261, 24.519], [4.489, 9.819, 19.489], [7.426, 3.014, 24.937], [1.022, 8.264, 24.512], [1.622, 2.743, 17.14], [3.611, 10.016, 23.424], [4.982, 10.016, 24.896], [2.912, 5.223, 17.093], [2.168, 10.014, 24.945], [1.16, 8.42, 16.774], [8.588, 7.422, 20.53], [7.348, 1.382, 20.785], [8.027, 9.355, 18.694], [10.229, 6.514, 24.878], [4.982, 6.515, 24.9], [3.605, 4.796, 19.492], [4.048, 6.574, 18.372], [6.017, 6.328, 19.846], [4.493, 2.848, 19.571], [8.346, 1.576, 16.065], [9.994, 6.37, 19.009], [8.86, 3.014, 23.404], [9.847, 10.002, 19.725], [2.495, 1.266, 23.129], [10.271, 4.762, 22.926], [0.841, 9.868, 21.086], [2.498, 8.267, 23.131], [5.021, 4.768, 22.941], [4.266, 2.683, 17.557], [10.226, 10.019, 24.878], [7.742, 1.263, 23.126], [1.419, 4.544, 15.025], [1.931, 8.121, 21.033], [0.765, 6.478, 20.643], [8.545, 10.314, 21.21], [2.981, 7.74, 16.992], [7.075, 7.81, 19.601], [4.14, 0.981, 13.548], [0.8, 4.572, 18.995], [8.481, 9.824, 11.432], [5.448, 8.253, 18.258], [4.5, 2.692, 13.607], [8.248, 0.089, 17.185], [7.388, 4.396, 14.644], [4.956, 8.78, 15.975], [5.494, 5.664, 17.353], [3.028, 1.201, 19.257], [9.768, 9.826, 16.798], [5.474, 0.131, 14.241], [4.943, 4.106, 15.717], [7.022, 9.765, 16.299], [3.346, 10.062, 21.277], [1.738, 10.391, 17.184], [8.457, 3.428, 15.622], [2.917, 1.266, 17.141], [6.119, 9.032, 20.543], [4.33, 10.474, 17.477], [9.738, 4.23, 16.607], [1.285, 4.588, 16.722], [7.187, 3.568, 17.049], [3.279, 1.329, 15.409]]}, "structure_after_r2SCAN": {"cell_angstrom": [10.5, 10.5, 30.0], "elements": "O O O O O Si Si O O O O O O O Si O O Si O O O Si Si Si Si O O Si O O O Si O Si O O O O O O O Si O O O Si O Si O O Si Si O O Si O Si O O Si Si O O O Si O Si O O Si O Si Hf Hf Hf Hf Hf O O O O Hf O O Hf O Hf Hf Hf O O O O Hf O Hf O O O O O O O O O O O O O O O Hf Hf O Hf O Hf O O O Hf O Hf O O O O Hf O Hf O Hf Hf Hf O O O O O O O O O Hf O O O W W O O O O W O Pb O O O O Pb O O O W W O O O W O O", "tags": "1110111100111110000111101000101100000110110110000100000100101100011000012121212121222121221112221112222122112112122122121111221111112122122122111111111111111111111111111111", "positions_angstrom": [[2.794, 7.851, 12.744], [2.53, 7.615, 10.217], [2.058, 4.367, 9.766], [6.349, 4.383, 5.534], [7.03, 8.942, 9.117], [3.165, 6.833, 11.526], [1.867, 3.98, 11.322], [4.785, 6.611, 11.296], [3.03, 7.819, 5.886], [0.044, 4.913, 8.264], [10.371, 0.185, 9.856], [9.724, 2.957, 14.127], [10.197, 1.258, 12.236], [6.922, 4.92, 10.967], [1.808, 9.084, 13.227], [4.617, 9.996, 6.054], [5.6, 1.878, 5.54], [1.66, 4.864, 8.32], [2.139, 3.711, 7.288], [2.57, 5.342, 11.934], [7.342, 7.465, 11.212], [7.584, 3.494, 10.587], [2.489, 8.929, 9.232], [7.954, 4.515, 5.798], [6.27, 6.359, 10.655], [3.749, 8.804, 8.235], [10.024, 2.492, 7.22], [2.183, 3.877, 5.667], [6.371, 2.672, 9.891], [4.959, 3.397, 7.613], [0.598, 9.332, 12.141], [9.757, 2.778, 12.512], [3.728, 3.622, 5.237], [8.817, 10.15, 5.934], [9.662, 0.844, 5.202], [1.021, 2.878, 5.072], [1.15, 9.013, 8.232], [8.229, 2.965, 11.978], [6.254, 6.479, 9.034], [2.187, 6.271, 7.725], [0.339, 3.828, 11.871], [3.241, 1.229, 10.617], [5.723, 0.973, 8.012], [9.463, 8.33, 9.577], [2.573, 10.332, 10.097], [6.803, 7.678, 8.085], [1.872, 5.429, 5.259], [10.202, 9.527, 8.716], [5.679, 7.827, 6.916], [4.453, 0.77, 11.602], [5.149, 3.364, 5.985], [10.038, 2.383, 5.592], [9.385, 9.998, 7.435], [8.171, 4.303, 7.413], [5.798, 0.552, 6.43], [3.825, 2.038, 9.379], [9.48, 3.697, 8.161], [8.848, 3.365, 5.052], [2.706, 10.431, 13.37], [4.233, 8.568, 6.721], [8.062, 8.653, 10.377], [8.898, 3.347, 9.618], [7.244, 10.468, 6.051], [8.555, 5.945, 5.281], [9.135, 7.288, 6.001], [2.425, 2.414, 11.452], [5.273, 2.313, 8.763], [8.223, 7.359, 7.36], [0.26, 7.228, 6.178], [1.817, 6.752, 6.214], [8.934, 8.699, 5.199], [10.06, 10.379, 11.442], [1.398, 1.46, 24.306], [7.224, 5.158, 18.445], [3.993, 3.21, 23.221], [2.372, 5.027, 20.659], [9.241, 6.71, 23.198], [3.641, 3.102, 21.08], [2.876, 4.958, 22.926], [8.618, 1.55, 18.713], [8.121, 4.961, 22.913], [10.256, 3.262, 19.489], [5.363, 3.214, 24.695], [7.806, 10.204, 24.731], [6.658, 1.458, 24.317], [8.246, 6.986, 17.994], [3.994, 6.712, 23.218], [2.107, 1.383, 20.794], [9.239, 10.21, 23.197], [2.55, 3.207, 24.742], [0.642, 1.445, 19.243], [0.364, 8.58, 18.471], [3.442, 6.697, 21.213], [6.658, 4.96, 24.315], [10.608, 3.209, 24.673], [1.402, 4.957, 24.308], [1.2, 3.28, 20.873], [1.212, 8.715, 14.686], [9.078, 4.921, 19.194], [5.403, 1.466, 22.736], [5.403, 8.46, 22.734], [7.807, 6.71, 24.729], [2.548, 6.71, 24.735], [0.735, 6.533, 16.95], [8.122, 8.459, 22.91], [10.65, 1.463, 22.716], [6.594, 3.684, 19.684], [8.99, 2.984, 21.02], [10.651, 8.464, 22.718], [3.361, 8.447, 19.264], [5.836, 1.248, 19.733], [6.659, 8.457, 24.313], [4.747, 10.036, 19.292], [7.806, 3.211, 24.731], [1.402, 8.461, 24.306], [1.92, 2.889, 17.057], [3.991, 10.213, 23.218], [5.362, 10.213, 24.69], [3.185, 5.372, 16.879], [2.547, 10.21, 24.739], [1.439, 8.554, 16.632], [8.872, 7.684, 20.33], [7.626, 1.581, 20.634], [8.167, 9.636, 18.508], [10.609, 6.711, 24.672], [5.362, 6.711, 24.694], [3.85, 4.988, 19.294], [4.269, 6.785, 18.223], [6.282, 6.581, 19.704], [4.764, 3.036, 19.393], [8.132, 1.817, 15.838], [10.235, 6.585, 18.823], [9.239, 3.211, 23.198], [10.087, 10.249, 19.395], [2.875, 1.462, 22.923], [10.65, 4.958, 22.72], [1.094, 10.044, 20.744], [2.877, 8.464, 22.925], [5.401, 4.964, 22.735], [4.545, 2.854, 17.376], [10.606, 10.216, 24.672], [8.121, 1.459, 22.92], [1.558, 4.625, 14.916], [2.24, 8.35, 20.9], [1.064, 6.739, 20.404], [8.872, 10.538, 20.975], [3.24, 7.876, 16.775], [7.342, 8.077, 19.432], [4.256, 1.123, 13.442], [1.069, 4.793, 18.822], [8.511, 9.812, 11.431], [5.687, 8.466, 18.105], [4.642, 2.82, 13.4], [8.36, 0.391, 16.982], [7.988, 4.912, 14.585], [5.335, 8.891, 15.778], [5.721, 5.915, 17.195], [3.299, 1.363, 19.088], [10.031, 10.454, 16.794], [5.616, 0.306, 14.124], [5.149, 4.31, 15.657], [7.45, 9.746, 16.036], [3.61, 10.245, 21.095], [2.049, 10.502, 17.07], [8.693, 3.671, 15.544], [3.169, 1.418, 17.004], [6.359, 9.261, 20.392], [4.652, 10.697, 17.26], [10.033, 4.151, 16.662], [1.536, 4.734, 16.616], [7.352, 3.886, 16.87], [3.415, 1.514, 15.241]]}, "run_times": ["melt and quench of 2 cells with the learned potential PET-MAD, 64 runs (172 atoms): 2,232 to 5,396 s each on 4 vCPUs (AMD EPYC, Intel Xeon).", "r²SCAN relaxation, 128 runs (172 atoms): 120 to 1,000 s each on 16 vCPUs (AMD EPYC, Intel Xeon).", "HSE06 single point, 4 runs (172 atoms): 479 to 562 s each on 16 vCPUs (AMD EPYC)."]}